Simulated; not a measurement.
{"formula": "Y3Ni4P4", "space_group": "Immm", "property": "Bader charges", "method": {"name": "r²SCAN, with Bader's analysis of the density", "program": "our DFT code", "known_error": "In our tests on over 100 crystals, our DFT code's and VASP's mean charges of an element differed by 0.01 e in the median, and by about 0.3 e at most, in perchlorates, where our DFT code's match a calculation with all the electrons."}, "notes": ["Sites are numbered by element in the order of the structure's list, and are given only where an element's atoms differ by 0.05 e or more.", "A Bader charge is not an oxidation state: in a salt it's usually smaller, and in an alloy it also counts how the atoms share the space.", "Our own script averages the atoms' charges, and gives any maximum of the density on a bond between two like atoms of a non-metal or metalloid to those atoms.", "Electrons between the atoms, as in an electride, count as an atom's unless the density has a maximum there."], "values": {"mean_charges_e": {"Y": 1.74, "Ni": -0.29, "P": -1.02}, "charges_of_unlike_sites_e": {"Ni1": -0.06, "Ni2": -0.52, "P1": -1.05, "P2": -0.98}, "mean_basin_volumes_Å3": {"Y": 14.1, "Ni": 13.5, "P": 18.4}}, "structure": {"cell": {"a": 3.849, "b": 3.883, "c": 22.727}, "sites": [["Y", "2a", 0, 0, 0], ["Y", "4j", 0.5, 0, 0.1494], ["Ni", "4i", 0, 0, 0.2506], ["Ni", "4j", 0.5, 0, 0.4043], ["P", "4i", 0, 0, 0.448], ["P", "4j", 0.5, 0, 0.3059]], "relaxed_in": "r²SCAN", "starting_structure": "a calculated one from the Alexandria database"}, "ground_state": {"method": "r²SCAN", "program": "our DFT code", "energy_above_hull_meV_per_atom": 11, "magnetic_order": "none"}, "run_times": {"this_property": ["Our DFT code, r²SCAN single point with Bader charges (11 atoms, 640 k-points): 17 s on 16 vCPUs (AMD EPYC)."]}}